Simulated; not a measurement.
{"formula": "Co2Ni3Cu", "space_group": "P4/mmm", "property": "orbital make-up of the electronic states", "method": {"name": "r²SCAN, with Löwdin's projections of the states", "program": "our DFT code", "known_error": "In our tests on 61 crystals, our DFT code and VASP agreed within 0.05 eV on a centre and 1 point on a share nine times in ten, but another choice of orbitals often changes a share by 10 to 60% of itself, and typically moves a centre by 0.1 eV, or by 0.3 for an early metal's d and 0.7 for a metal's p."}, "notes": ["Our DFT code projects the states on free atoms' orbitals, made orthogonal by Löwdin's method, and our own script averages over energy, so counts and shares are approximate.", "A shell's centre is the mean energy of the middle 80% of its filled states, over all its element's atoms, and its marks are the means around their 10% and 90% points. Its count includes its share of the bonds, so a formally empty shell has one too.", "Energies are from the Fermi level, and states are counted down to −12 eV. A shell may have gaps between its marks, so its centre is a mean and needn't be a level. Weight in a distant band can pull a mark far out, and the centre too.", "Densities of states are of both spins, and are converged to about 5%, except beside narrow peaks and in dips. Those at the Fermi level are averaged over about 0.1 eV, so beside a steep edge they take in its tail.", "The rest of the states lies in shells that aren't named, such as most elements' outer s, or in no orbital, as between the atoms. Most metals' empty p shells aren't projected on, so their neighbours' counts and shares take in part of that weight.", "The remaining notes are on the crystal's structure and ground state.", "r²SCAN puts the magnetic metals Cr, Fe and Co too low in energy beside many of their compounds, so one that has been made can seem unstable, most of all where that element is among its competing phases.", "r²SCAN can give a metal moments that are too large, or that the real one lacks, and can choose the wrong order."], "values": {"filled_shells": {"Co 3d": {"electrons_per_atom": 7.7, "centre_eV": -3.0, "lower_mark_eV": -5.0, "upper_mark_eV": -0.9}, "Ni 3d": {"electrons_per_atom": 8.8, "centre_eV": -2.22, "lower_mark_eV": -4.3, "upper_mark_eV": -0.8}, "Cu 3d": {"electrons_per_atom": 9.8, "centre_eV": -3.02, "lower_mark_eV": -4.5, "upper_mark_eV": -1.4}}, "states_at_the_fermi_level_per_eV_per_atom": 0.72, "mean_states_per_eV_per_atom_in_ranges_from_the_fermi_level": {"−1.5 to 0 eV": 1.55, "−0.3 to 0 eV": 0.86, "0 to 0.3 eV": 0.67, "0 to 1.5 eV": 0.79}, "shares_at_the_fermi_level_percent": {"Co 3d": 43, "Ni 3d": 40, "Cu 3d": 4, "the rest": 13}, "states_at_the_fermi_level_per_eV_per_atom_of_its_element": {"Co 3d": 0.93, "Ni 3d": 0.57, "Cu 3d": 0.16}}, "structure": {"cell": {"a": 2.462, "c": 10.606}, "sites": [["Co", "2g", 0, 0, 0.1678], ["Ni", "1c", 0.5, 0.5, 0], ["Ni", "2h", 0.5, 0.5, 0.3295], ["Cu", "1b", 0, 0, 0.5]], "relaxed_in": "r²SCAN", "starting_structure": "a calculated one from the Alexandria database"}, "ground_state": {"method": "r²SCAN", "program": "our DFT code", "energy_above_hull_meV_per_atom": 30, "magnetic_order": "ferromagnetic"}, "notes_on_the_results": {"notes": ["Within 1.5 eV of the Fermi level the density of states, per eV and atom and averaged over about 0.1 eV, is highest (2.72) at −1.35 eV. Within 1.5 eV of the Fermi level it is lowest (0.33) at the upper end of that range."]}, "run_times": {"this_property": ["Our DFT code, r²SCAN single point with density of states (6 atoms, 784 k-points, 4,732-point k-mesh for the density of states, spin-polarised): 28 s on 16 vCPUs (AMD EPYC)."]}}